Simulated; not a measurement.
{"formula": "MgPt2Zn3", "space_group": "P6/mmm", "property": "orbital make-up of the electronic states", "method": {"name": "r²SCAN, with Löwdin's projections of the states", "program": "our DFT code", "known_error": "In our tests on 61 crystals, our DFT code and VASP agreed within 0.05 eV on a centre and 1 point on a share nine times in ten, but another choice of orbitals often changes a share by 10 to 60% of itself, and typically moves a centre by 0.1 eV, or by 0.3 for an early metal's d and 0.7 for a metal's p."}, "notes": ["Our DFT code projects the states on free atoms' orbitals, made orthogonal by Löwdin's method, and our own script averages over energy, so counts and shares are approximate.", "A shell's centre is the mean energy of the middle 80% of its filled states, over all its element's atoms, and its marks are the means around their 10% and 90% points. Its count includes its share of the bonds, so a formally empty shell has one too.", "In our tests against measurement (in arXiv:1505.05245 and arXiv:2007.11150), r²SCAN put the d states of Zn and Cd 1.6 to 3.2 eV too high.", "Energies are from the Fermi level, and states are counted down to −12 eV, or −17 for Zn 3d. A shell may have gaps between its marks, so its centre is a mean and needn't be a level. Weight in a distant band can pull a mark far out, and the centre too.", "Densities of states are of both spins, and are converged to about 5%, except beside narrow peaks and in dips. Those at the Fermi level are averaged over about 0.1 eV, so beside a steep edge they take in its tail.", "These states are calculated without spin–orbit coupling, which would split Pt 5d."], "caution": "Some of these results are doubtful; see the notes after them.", "values": {"filled_shells": {"Pt 5d": {"electrons_per_atom": 9.4, "centre_eV": -3.6, "lower_mark_eV": -6.0, "upper_mark_eV": -2.1}, "Zn 3d": {"electrons_per_atom": 10.0, "centre_eV": -7.61, "lower_mark_eV": -8.1, "upper_mark_eV": -6.8}}, "states_at_the_fermi_level_per_eV_per_atom": 0.33, "mean_states_per_eV_per_atom_in_ranges_from_the_fermi_level": {"−1.5 to 0 eV": 0.27, "−0.3 to 0 eV": 0.31, "0 to 0.3 eV": 0.36, "0 to 1.5 eV": 0.29}, "shares_at_the_fermi_level_percent": {"Pt 5d": 22, "Zn 3d": 2, "the rest": 76}, "states_at_the_fermi_level_per_eV_per_atom_of_its_element": {"Pt 5d": 0.22, "Zn 3d": 0.012}}, "structure": {"cell": {"a": 9.129, "c": 4.143}, "sites": [["Mg", "1a", 0, 0, 0], ["Mg", "2d", "1/3", "2/3", 0.5], ["Pt", "6l", 0.1866, 0.3732, 0], ["Zn", "3f", 0.5, 0, 0], ["Zn", "6k", 0.2939, 0, 0.5]], "relaxed_in": "r²SCAN", "starting_structure": "a guess, made by putting other elements into a known structure and scaling its cell"}, "ground_state": {"method": "r²SCAN", "program": "our DFT code", "energy_above_hull_meV_per_atom": 56, "magnetic_order": "none"}, "notes_on_the_results": {"notes": ["Within 1.5 eV of the Fermi level the density of states, per eV and atom and averaged over about 0.1 eV, is highest (0.39) at +0.15 eV. Within 1.5 eV of the Fermi level it is lowest (0.20) at +0.60 eV.", "The rest of the states lies in shells that aren't named, such as most elements' outer s, or in no orbital, as between the atoms. At the Fermi level it is so large that the named shells are a poor description. Most metals' empty p shells aren't projected on, so their neighbours' counts and shares take in part of that weight."]}, "run_times": {"this_property": ["Our DFT code, r²SCAN single point with density of states (18 atoms, 225 k-points, 1,296-point k-mesh for the density of states): 47 s on 16 vCPUs (Intel Xeon)."]}}